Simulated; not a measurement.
{"formula": "ScTaFe4", "space_group": "F-43m", "property": "relaxed structure and formation energy", "method": {"name": "r²SCAN", "program": "dft", "known_error": "On magnetic metals in our tests, it missed measured formation enthalpies by 0.08 eV per atom and volumes by 2% on average. Its competing phases and elements may have used one too. Put on one zero, their energies agreed within 0.13 meV per atom in nine of ten, but about one magnetic run in fifty ended in another state."}, "notes": ["A learned potential took the relaxation's first steps, and DFT finished it. No distortion of lower symmetry was looked for, except any that an order of spins or orbitals brings, so the crystal may be unstable against one.", "The values with spin–orbit coupling rest on a further run, with no atom moved and the spins started along c. All the others leave it out.", "The hull is built from a list of measured and predicted phases of these elements, in the same method. Most of those were relaxed by a learned potential and then loosely by DFT, which in a few left the potential's cell as it was.", "In our tests the cohesive energies of 22 transition metals missed by 0.4 eV per atom on average, and a compound carries its elements' errors in proportion.", "The states at the Fermi level are averaged over about 0.1 eV.", "The formation energy is relative to hcp Sc (ferromagnetic in r²SCAN, unlike the real metal; the moments lower that metal by about 40 meV per Sc atom), bcc Ta and ferromagnetic bcc Fe.", "Our list of phases has no other structure of this formula, so none was compared.", "r²SCAN puts the magnetic metals Cr, Fe and Co too low in energy beside many of their compounds, so one that has been made can seem unstable, most of all where that element is among its competing phases. In our tests, the formation energies of CoSb, Co₂P, Zr₂Co, HfCo₂, FeGe, FeSi and Cr₃Si lay about 0.1 to 0.2 eV per atom above measured ones, but those of Pt's alloys with Cr or Fe (CrPt₃, FePt, FePt₃ and Fe₃Pt) lay about as far below.", "The magnetic orders were compared without spin–orbit coupling, which is strong on Ta, and can change which is lowest.", "r²SCAN can give a metal moments that are too large, or that the real one lacks, and can choose the wrong order."], "values": {"formation_energy_eV_per_atom": -0.124, "energy_above_hull_meV_per_atom": 10, "cohesive_energy_eV_per_atom": 5.23, "band_gap_eV": 0.0, "states_at_fermi_level_per_eV_per_atom": 0.59, "unenhanced_sommerfeld_coefficient_mJ_per_K2_per_mol_of_atoms": 1.38, "density_g_per_cm3": 8.93, "volume_Å3_per_atom": 13.93, "magnetic_order": "ferrimagnetic", "kind_of_order_is_decided_in_this_method": true, "net_moment_μB_per_formula_unit": 7.32, "formation_energy_with_spin_orbit_eV_per_atom": -0.126, "band_gap_with_spin_orbit_eV": 0.0, "states_at_fermi_level_with_spin_orbit_per_eV_per_atom": 0.6, "dimensions_of_bonding": 3, "is_polar": false, "nearest_neighbours_Å": {"Fe–Fe": 2.45, "Sc–Fe": 2.88, "Ta–Fe": 2.88}, "neighbours": {"Sc": "12 Fe at 2.88 Å and 4 Ta at 3.01 Å", "Ta": "12 Fe at 2.88 Å and 4 Sc at 3.01 Å", "Fe": "6 Fe at 2.45 Å, 3 Sc at 2.88 Å and 3 Ta at 2.88 Å [icosahedron]"}, "lowest_mixture_of_other_formulas": [{"formula": "Sc3TaFe8", "space_group": "R3m", "share_of_atoms": 0.667, "formation_energy_eV_per_atom": -0.159, "structure_is_from": "Alexandria"}, {"formula": "TaFe2", "space_group": "P6_3/mmc", "share_of_atoms": 0.333, "formation_energy_eV_per_atom": -0.083, "structure_is_from": "the Materials Project"}], "energy_above_that_mixture_meV_per_atom": 10}, "structure": {"cell": {"a": 6.941}, "sites": [["Sc", "4a", 0, 0, 0], ["Ta", "4c", 0.25, 0.25, 0.25], ["Fe", "16e", 0.625, 0.625, 0.625]], "relaxed_in": "r²SCAN", "before_relaxation": {"source": "a calculated one from the Alexandria database", "space_group": "F-43m", "cell": {"a": 6.893}, "sites": [["Sc", "4a", 0, 0, 0], ["Ta", "4c", 0.25, 0.25, 0.25], ["Fe", "16e", 0.6247, 0.6247, 0.6247]]}}, "run_times": {"relaxation_and_ground_state": ["The learned potential PET-OMat, first guess at the structure, which DFT may not use (6 atoms): 7 s on 4 vCPUs (Intel Xeon).", "r²SCAN single point, 5 runs (spin-polarised): from 11 s (6 atoms, 5×5×5 k-mesh) to 3.7 min (6 atoms, 8×8×8 k-mesh, light settings) on 4 vCPUs (AMD EPYC), summing to 5.6 min.", "r²SCAN relaxation (6 atoms, 8×8×8 k-mesh, spin-polarised, 6 steps): 19 s on 4 vCPUs (AMD EPYC).", "r²SCAN relaxation (6 atoms, 432 k-points, spin-polarised, 7 steps): 13 s on 16 vCPUs (AMD EPYC).", "r²SCAN single point, 9 runs: from 6 s (6 atoms, 8×8×8 k-mesh, light settings) to 34 s (6 atoms, 10×10×10 k-mesh, spin-polarised) on 4 vCPUs (AMD EPYC), summing to 2.9 min.", "r²SCAN single point, 2 runs (12 atoms, 256 k-points, spin-polarised, light settings): 11 to 17 s each on 16 vCPUs (AMD EPYC).", "r²SCAN single point with band energies (6 atoms, 1,024 k-points, bands at 108 k-points, spin-polarised): 32 s on 4 vCPUs (AMD EPYC).", "r²SCAN single point with density of states (6 atoms, 6×6×6 k-mesh, 12×12×12 k-mesh for the density of states, spin-polarised): 17 s on 4 vCPUs (AMD EPYC).", "r²SCAN+SOC single point with density of states (6 atoms, 6×6×6 k-mesh, 12×12×12 k-mesh for the density of states): 61 s on 16 vCPUs (AMD EPYC).", "Together these used 66 vCPU-minutes."]}}